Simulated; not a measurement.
{"series": "Pt adatoms at steps of Ag", "what_changes": "the step", "about": "These values are gathered from the members' own records, and the series may have further members that aren't given here. A pair of members is compared in the methods that have both. The methods disagree on it if two put it in opposite orders, each by more than any stated margin, and it's otherwise too close to tell if one is within that margin. Signs are counted likewise. A percentage is null where the mean size is within the margin. Agreement between methods doesn't show that they're right.", "quantities": [{"quantity": "barrier for hopping along the step's foot, in eV", "methods_and_checks": ["Plane-wave PAW in the DFT code. Sites and paths were searched on a learned potential that was corrected to each member's first method, and were converged in every semilocal one, while any hybrid's values are single points. The steps lie only four to six rows apart, and wider terraces weren't tried. That, the slab's thinness and its k-mesh can each move a small value by a large part of itself. A barrier for hopping is the highest saddle on the lowest route that was found from the adatom's lowest site to a copy of it, less that site's energy. Against 5 measured barriers along steps, r²SCAN+rVV10's median error is 35% (0.27 eV), and against 10 measured Ehrlich–Schwoebel barriers it is 0.15 eV (120% of their mean size), with 0.68 eV the worst. PBEsol's are 39% and 136%, and RPBE's 30% and 98%. Always guessing the median measured value would err by 18% and 0.05 eV (44%), so both miss our marks. It was noticed afterwards that one measured descent probably counts from a trap at the step's brink. Counted so, r²SCAN+rVV10's median error falls to 0.10 eV (85%), which still misses. Real steps have kinks, at which descent can be easier."], "members": [{"member": "a B step (with a triangular microfacet) of Ag(111)", "note": "Its own record lists a doubt, and the adatom is only metastable on the surface.", "r²SCAN+rVV10": 0.541, "PBEsol": 0.568, "RPBE": 0.446}, {"member": "a close-packed step of Ag(100)", "note": "Its own record lists a doubt, and the adatom is only metastable on the surface.", "r²SCAN+rVV10": 0.588, "PBEsol": 0.607, "RPBE": 0.492}, {"member": "an A step (with a square microfacet) of Ag(111)", "note": "Its own record lists a doubt, and the adatom is only metastable on the surface.", "r²SCAN+rVV10": 0.582, "PBEsol": 0.616, "RPBE": 0.503}], "agreement": {"margin": 0.02, "all methods": {"on_each_member's_sign": {"agree": 3, "disagree": 0}, "on_each_pair's_order": {"agree": 2, "disagree": 0, "too_close_to_tell": 1}}, "PBEsol against r²SCAN+rVV10": {"on_each_member's_sign": {"agree": 3, "disagree": 0}, "on_each_pair's_order": {"agree": 2, "disagree": 0, "too_close_to_tell": 1}, "mean_difference": 0.0267, "mean_absolute_difference_as_percent_of_the_mean_size": 4.7, "mean_absolute_difference_in_changes_between_members_as_percent_of_their_mean_size": 31.9}, "RPBE against r²SCAN+rVV10": {"on_each_member's_sign": {"agree": 3, "disagree": 0}, "on_each_pair's_order": {"agree": 2, "disagree": 0, "too_close_to_tell": 1}, "mean_difference": -0.09, "mean_absolute_difference_as_percent_of_the_mean_size": 15.8, "mean_absolute_difference_in_changes_between_members_as_percent_of_their_mean_size": 36.2}}}, {"quantity": "Ehrlich–Schwoebel barrier, by a hop, in eV", "methods_and_checks": ["Plane-wave PAW in the DFT code. Sites and paths were searched on a learned potential that was corrected to each member's first method, and were converged in every semilocal one, while any hybrid's values are single points. The steps lie only four to six rows apart, and wider terraces weren't tried. That, the slab's thinness and its k-mesh can each move a small value by a large part of itself. An Ehrlich–Schwoebel barrier is the descent's saddle less that of the terrace's hop. Against 5 measured barriers along steps, r²SCAN+rVV10's median error is 35% (0.27 eV), and against 10 measured Ehrlich–Schwoebel barriers it is 0.15 eV (120% of their mean size), with 0.68 eV the worst. PBEsol's are 39% and 136%, and RPBE's 30% and 98%. Always guessing the median measured value would err by 18% and 0.05 eV (44%), so both miss our marks. It was noticed afterwards that one measured descent probably counts from a trap at the step's brink. Counted so, r²SCAN+rVV10's median error falls to 0.10 eV (85%), which still misses. Real steps have kinks, at which descent can be easier."], "members": [{"member": "a B step (with a triangular microfacet) of Ag(111)", "note": "Its own record lists a doubt, and the adatom is only metastable on the surface.", "r²SCAN+rVV10": 0.792, "PBEsol": 0.742, "RPBE": 0.587}, {"member": "a close-packed step of Ag(100)", "note": "Its own record lists a doubt, and the adatom is only metastable on the surface.", "r²SCAN+rVV10": 0.447, "PBEsol": 0.392, "RPBE": 0.253}, {"member": "an A step (with a square microfacet) of Ag(111)", "note": "Its own record lists a doubt, and the adatom is only metastable on the surface.", "r²SCAN+rVV10": 0.816, "PBEsol": 0.79, "RPBE": 0.624}], "agreement": {"margin": 0.02, "all methods": {"on_each_member's_sign": {"agree": 3, "disagree": 0}, "on_each_pair's_order": {"agree": 3, "disagree": 0}}, "PBEsol against r²SCAN+rVV10": {"on_each_member's_sign": {"agree": 3, "disagree": 0}, "on_each_pair's_order": {"agree": 3, "disagree": 0}, "mean_difference": -0.0437, "mean_absolute_difference_as_percent_of_the_mean_size": 6.4, "mean_absolute_difference_in_changes_between_members_as_percent_of_their_mean_size": 7.9}, "RPBE against r²SCAN+rVV10": {"on_each_member's_sign": {"agree": 3, "disagree": 0}, "on_each_pair's_order": {"agree": 3, "disagree": 0}, "mean_difference": -0.197, "mean_absolute_difference_as_percent_of_the_mean_size": 28.8, "mean_absolute_difference_in_changes_between_members_as_percent_of_their_mean_size": 3.5}}}, {"quantity": "Ehrlich–Schwoebel barrier, by exchange, in eV", "methods_and_checks": ["Plane-wave PAW in the DFT code. Sites and paths were searched on a learned potential that was corrected to each member's first method, and were converged in every semilocal one, while any hybrid's values are single points. The steps lie only four to six rows apart, and wider terraces weren't tried. That, the slab's thinness and its k-mesh can each move a small value by a large part of itself. An Ehrlich–Schwoebel barrier is the descent's saddle less that of the terrace's hop. Against 5 measured barriers along steps, r²SCAN+rVV10's median error is 35% (0.27 eV), and against 10 measured Ehrlich–Schwoebel barriers it is 0.15 eV (120% of their mean size), with 0.68 eV the worst. PBEsol's are 39% and 136%, and RPBE's 30% and 98%. Always guessing the median measured value would err by 18% and 0.05 eV (44%), so both miss our marks. It was noticed afterwards that one measured descent probably counts from a trap at the step's brink. Counted so, r²SCAN+rVV10's median error falls to 0.10 eV (85%), which still misses. Real steps have kinks, at which descent can be easier."], "members": [{"member": "a B step (with a triangular microfacet) of Ag(111)", "note": "Its own record lists a doubt, and the adatom is only metastable on the surface.", "r²SCAN+rVV10": -0.079, "PBEsol": -0.114, "RPBE": -0.12}, {"member": "a close-packed step of Ag(100)", "note": "Its own record lists a doubt, and the adatom is only metastable on the surface.", "r²SCAN+rVV10": -0.733, "PBEsol": -0.708, "RPBE": -0.636}, {"member": "an A step (with a square microfacet) of Ag(111)", "note": "Its own record lists a doubt, and the adatom is only metastable on the surface.", "r²SCAN+rVV10": -0.134, "PBEsol": -0.092, "RPBE": -0.102}], "agreement": {"margin": 0.02, "all methods": {"on_each_member's_sign": {"agree": 3, "disagree": 0}, "on_each_pair's_order": {"agree": 2, "disagree": 1}}, "PBEsol against r²SCAN+rVV10": {"on_each_member's_sign": {"agree": 3, "disagree": 0}, "on_each_pair's_order": {"agree": 2, "disagree": 1}, "mean_difference": 0.0107, "mean_absolute_difference_as_percent_of_the_mean_size": 10.8, "mean_absolute_difference_in_changes_between_members_as_percent_of_their_mean_size": 11.8}, "RPBE against r²SCAN+rVV10": {"on_each_member's_sign": {"agree": 3, "disagree": 0}, "on_each_pair's_order": {"agree": 2, "disagree": 0, "too_close_to_tell": 1}, "mean_difference": 0.0293, "mean_absolute_difference_as_percent_of_the_mean_size": 18.0, "mean_absolute_difference_in_changes_between_members_as_percent_of_their_mean_size": 21.1}}}, {"quantity": "energy at the step's foot, from the terrace, in eV", "methods_and_checks": ["Plane-wave PAW in the DFT code. Sites and paths were searched on a learned potential that was corrected to each member's first method, and were converged in every semilocal one, while any hybrid's values are single points. The steps lie only four to six rows apart, and wider terraces weren't tried. That, the slab's thinness and its k-mesh can each move a small value by a large part of itself. It is negative where the step's foot binds the adatom more strongly than the terrace does. It wasn't checked against measurements."], "members": [{"member": "a B step (with a triangular microfacet) of Ag(111)", "note": "Its own record lists a doubt, and the adatom is only metastable on the surface.", "r²SCAN+rVV10": -1.0, "PBEsol": -1.0, "RPBE": -0.717}, {"member": "a close-packed step of Ag(100)", "note": "Its own record lists a doubt, and the adatom is only metastable on the surface.", "r²SCAN+rVV10": -0.447, "PBEsol": -0.426, "RPBE": -0.262}, {"member": "an A step (with a square microfacet) of Ag(111)", "note": "Its own record lists a doubt, and the adatom is only metastable on the surface.", "r²SCAN+rVV10": -1.062, "PBEsol": -1.052, "RPBE": -0.77}], "agreement": {"margin": 0.02, "all methods": {"on_each_member's_sign": {"agree": 3, "disagree": 0}, "on_each_pair's_order": {"agree": 3, "disagree": 0}}, "PBEsol against r²SCAN+rVV10": {"on_each_member's_sign": {"agree": 3, "disagree": 0}, "on_each_pair's_order": {"agree": 3, "disagree": 0}, "mean_difference": 0.0103, "mean_absolute_difference_as_percent_of_the_mean_size": 1.2, "mean_absolute_difference_in_changes_between_members_as_percent_of_their_mean_size": 3.4}, "RPBE against r²SCAN+rVV10": {"on_each_member's_sign": {"agree": 3, "disagree": 0}, "on_each_pair's_order": {"agree": 3, "disagree": 0}, "mean_difference": 0.253, "mean_absolute_difference_as_percent_of_the_mean_size": 30.3, "mean_absolute_difference_in_changes_between_members_as_percent_of_their_mean_size": 17.4}}}, {"quantity": "adsorption energy at the step's foot, in eV", "methods_and_checks": ["Plane-wave PAW in the DFT code. Sites and paths were searched on a learned potential that was corrected to each member's first method, and were converged in every semilocal one, while any hybrid's values are single points. The steps lie only four to six rows apart, and wider terraces weren't tried. That, the slab's thinness and its k-mesh can each move a small value by a large part of itself. An adsorption energy is from the clean slab and the free atom, and is negative where the atom binds. Against 26 measured adsorption energies of metal atoms, nearly all on metals, r²SCAN+rVV10's median error is 26% (0.53 eV; always guessing the measured median gives 15%), and it binds too strongly in 21. That misses our mark of 10%."], "members": [{"member": "a B step (with a triangular microfacet) of Ag(111)", "note": "Its own record lists a doubt, and the adatom is only metastable on the surface.", "r²SCAN+rVV10": -5.116, "PBEsol": -5.292, "RPBE": -3.97}, {"member": "a close-packed step of Ag(100)", "note": "Its own record lists a doubt, and the adatom is only metastable on the surface.", "r²SCAN+rVV10": -5.128, "PBEsol": -5.316, "RPBE": -3.954}, {"member": "an A step (with a square microfacet) of Ag(111)", "note": "Its own record lists a doubt, and the adatom is only metastable on the surface.", "r²SCAN+rVV10": -5.178, "PBEsol": -5.355, "RPBE": -4.027}], "agreement": {"margin": 0.02, "all methods": {"on_each_member's_sign": {"agree": 3, "disagree": 0}, "on_each_pair's_order": {"agree": 2, "disagree": 0, "too_close_to_tell": 1}}, "PBEsol against r²SCAN+rVV10": {"on_each_member's_sign": {"agree": 3, "disagree": 0}, "on_each_pair's_order": {"agree": 2, "disagree": 0, "too_close_to_tell": 1}, "mean_difference": -0.18, "mean_absolute_difference_as_percent_of_the_mean_size": 3.5, "mean_absolute_difference_in_changes_between_members_as_percent_of_their_mean_size": 19.4}, "RPBE against r²SCAN+rVV10": {"on_each_member's_sign": {"agree": 3, "disagree": 0}, "on_each_pair's_order": {"agree": 2, "disagree": 0, "too_close_to_tell": 1}, "mean_difference": 1.16, "mean_absolute_difference_as_percent_of_the_mean_size": 22.5, "mean_absolute_difference_in_changes_between_members_as_percent_of_their_mean_size": 45.2}}}]}